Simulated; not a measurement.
{"formula": "NiRh2Pt6", "space_group": "C2/m", "property": "band gap", "method": {"name": "HSE06, without phonons or spin–orbit coupling", "program": "dft", "known_error": "In our tests HSE06 closed several narrow gaps, of up to 0.3 eV, and an optical one of 0.75 eV. A zero can also be false where the real crystal has a lower symmetry."}, "notes": ["The remaining notes are on the crystal's structure and ground state.", "The magnetic orders were compared without spin–orbit coupling, which is strong on Rh, and can change which is lowest.", "r²SCAN can give a metal moments that are too large, or that the real one lacks, and can choose the wrong order."], "values": {"band_gap_eV": 0.0}, "structure": {"cell": {"a": 14.223, "b": 2.75, "c": 8.233, "beta": 124.9}, "sites": [["Ni", "2a", 0, 0, 0], ["Rh", "4i", 0.331, 0, 0.6643], ["Pt", "4i", 0.003, 0, 0.3267], ["Pt", "4i", 0.3323, 0, 0.3331], ["Pt", "4i", 0.3402, 0, 0.9971]], "relaxed_in": "r²SCAN", "starting_structure": "a calculated one from the Alexandria database"}, "ground_state": {"method": "r²SCAN", "program": "dft", "energy_above_hull_meV_per_atom": 24, "band_gap_eV": 0.0, "band_gap_with_spin_orbit_eV": 0.0, "magnetic_order": "antiferromagnetic"}, "run_times": {"this_property": ["HSE06 single point with band energies (18 atoms, 60 k-points, bands at 8 k-points, spin-polarised): 3.6 min on 32 vCPUs (Intel Xeon).", "HSE06 single point (18 atoms, 60 k-points, spin-polarised): 5.6 min on 16 vCPUs (Intel Xeon).", "Together these used 3.4 vCPU-hours."]}}